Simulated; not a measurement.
{"guest": "In", "face": "Nb(110)", "about": "In in place of Nb, from the face inwards. That bears on whether it gathers at the face of a growing film of Nb, or is buried in it.", "method": "Plane-wave PAW DFT in VASP 6.6.1, with its usual datasets at 450 eV. rev-vdW-DF2 made the structures, from the proposals of the learned potential PET-MAD. RPBE, BEEF-vdW and r²SCAN+rVV10 are single points on those, with all lengths scaled to each one's own lattice. The face is an ideal one, in a small cell with no other defect, and energies are electronic unless they say otherwise. The slab is Nb48, 11.6 Å thick with its lowest 16 atoms held, in a cell of 0.61 nm² by 25.1 Å. Its k-mesh is 3×3 for structures and 4×4 shifted for energies, which are extrapolated from a Gaussian smearing of 0.2 eV, and have a dipole correction. The slab's runs have no spin, and each state was tested for a magnet from one start in rev-vdW-DF2. Against rev-vdW-DF2's, lengths are +1.2% in RPBE, +0.8% in BEEF-vdW, +0.1% in r²SCAN+rVV10. The guest is counted from InH3 less 3/2 H2, in the gas, and the atom that it replaces from solid Nb.", "search": "One Nb atom was replaced in each of 3 of its planes. At each site, PET-MAD relaxed 32 starts up to 1.5 Å off the site, and DFT the lowest one or two that stayed within 2.4 Å of it and left the other atoms on theirs. Any structure in which whole planes of the film had slid was set aside, even if lower, since these values are for the unfaulted film. The guest may be lower between the atoms, on top of the face, or where a neighbour has filled the site, none of which is sought here, and nor is any barrier.", "known_errors": ["Our check against measurements, mostly quoted ones, had only lone atoms in pure metals, with no halogen and only two on a lattice site. It added the interstitials' zero-point energies. For the deepest H's energy against the enthalpy of solution in the bulk, in 14 cases (H), rev-vdW-DF2 was off by a mean 0.11 eV (24% of their mean size), and by 21% in the changes between them, which met our mark. The first figure is 42% in RPBE, 52% in BEEF-vdW and 23% in r²SCAN+rVV10. For the face's state against the deepest, beside the enthalpy of segregation, in 15 cases (C, S, Si and H), rev-vdW-DF2 was off by a mean 0.29 eV (23% of their mean size), and by 56% in the changes between them, which missed our mark. The first figure is 25% in RPBE, 25% in BEEF-vdW and 30% in r²SCAN+rVV10. Those on a lattice site were off by 0.70 eV (50%) and 0.75 eV (79%), against measurements that we had marked beforehand as weak.", "In random samples, the differences between a case's states and tops moved by a mean 0.01 eV (1% of their mean size) and at most 0.10 eV, in 174 cases, with two more k-points each way in rev-vdW-DF2. Lone atoms' formation energies then moved by a mean 0.01 eV (1% of their mean size) and at most 0.14 eV, in 171 cases. The Bader charges' grid wasn't tested.", "Our DFT code, a second code with its own datasets, differed on the energies between states and tops by a mean 0.02 eV (1% of their mean size) and at most 0.14 eV, in 122 cases, and in r²SCAN+rVV10 by a mean 0.02 eV (1% of their mean size) and at most 0.15 eV, in 122 cases. It didn't repeat the formation energies.", "On lattice sites, a larger slab moved those differences in rev-vdW-DF2 by a mean 0.11 eV (13% of their mean size) and at most 0.53 eV, in 18 cases, and the formation energies by a mean 0.09 eV (5% of their mean size) and at most 0.59 eV, in 20 cases.", "Between the atoms, a larger slab moved those differences in rev-vdW-DF2 by a mean 0.08 eV (4% of their mean size) and at most 0.37 eV, in 9 cases, and the formation energies by a mean 0.05 eV (4% of their mean size) and at most 0.20 eV, in 9 cases.", "With three times the starts, on the same potential, 1 of 119 states and 1 of 15 tops were new or over 0.05 eV lower."], "sites": [{"site_under_the_outermost_atoms_Å": 0.0, "the_guest_lies": "in the site", "formation_energy_eV": {"rev-vdW-DF2": -3.11, "RPBE": -2.67, "BEEF-vdW": -2.98, "r²SCAN+rVV10": -3.31, "range": "0.64 eV, 21% of their mean size", "signs": "agree"}, "energy_over_that_at_4.6_Å_eV": {"rev-vdW-DF2": -0.86, "RPBE": -0.9, "BEEF-vdW": -0.92, "r²SCAN+rVV10": -0.82, "range": "0.10 eV, 11% of their mean size", "signs": "agree"}, "in_rev-vdW-DF2": {"move_off_the_site_Å": 0.35, "height_over_the_clean_face's_outermost_atoms_Å": 0.35, "nearest_neighbours_Å": {"Nb": [3.01, 3.01, 3.01, 3.01, 3.08, 3.08, 3.21, 3.21, 3.47, 3.47]}, "bader_charge_e": -0.48, "largest_move_of_a_film_atom_Å": 0.15, "it_and_its_neighbours_Å": "In 0.00 0.00 0.35; Nb 0.03 2.98 -0.03; Nb 2.81 1.02 -0.03; Nb -2.80 -1.02 -0.03; Nb -0.03 -2.99 -0.03; Nb -1.35 0.96 -2.24; Nb 1.35 -0.96 -2.25; Nb -2.61 1.84 0.00; Nb 2.61 -1.85 0.00; Nb 1.35 1.91 -2.21; Nb -1.35 -1.91 -2.21"}}, {"site_under_the_outermost_atoms_Å": 2.2, "the_guest_lies": "in the site", "formation_energy_eV": {"rev-vdW-DF2": -1.77, "RPBE": -1.28, "BEEF-vdW": -1.57, "r²SCAN+rVV10": -1.99, "range": "0.71 eV, 43% of their mean size", "signs": "agree"}, "energy_over_that_at_4.6_Å_eV": {"rev-vdW-DF2": 0.49, "RPBE": 0.49, "BEEF-vdW": 0.48, "r²SCAN+rVV10": 0.5, "range": "0.02 eV, 4% of their mean size", "signs": "agree"}, "in_rev-vdW-DF2": {"move_off_the_site_Å": 0.01, "height_over_the_clean_face's_outermost_atoms_Å": -2.25, "nearest_neighbours_Å": {"Nb": [2.9, 2.9, 2.9, 2.9, 2.92, 2.92, 2.93, 2.93, 3.21, 3.21, 3.23, 3.23, 3.25, 3.25]}, "bader_charge_e": -0.5, "largest_move_of_a_film_atom_Å": 0.13, "it_and_its_neighbours_Å": "In 0.00 0.00 -2.25; Nb -2.74 -0.96 -2.21; Nb 0.01 -2.90 -2.21; Nb -0.01 2.90 -2.21; Nb 2.74 0.95 -2.21; Nb -1.39 0.98 0.11; Nb 1.39 -0.98 0.11; Nb 1.38 -0.97 -4.64; Nb -1.38 0.97 -4.64; Nb 1.31 1.86 0.01; Nb -1.31 -1.86 0.01; Nb -2.64 1.86 -2.22; Nb 2.64 -1.86 -2.22; Nb -1.33 -1.88 -4.55; Nb 1.33 1.88 -4.54"}}, {"site_under_the_outermost_atoms_Å": 4.6, "the_guest_lies": "in the site", "formation_energy_eV": {"rev-vdW-DF2": -2.26, "RPBE": -1.77, "BEEF-vdW": -2.06, "r²SCAN+rVV10": -2.48, "range": "0.71 eV, 33% of their mean size", "signs": "agree"}, "in_rev-vdW-DF2": {"move_off_the_site_Å": 0.04, "height_over_the_clean_face's_outermost_atoms_Å": -4.53, "nearest_neighbours_Å": {"Nb": [2.93, 2.93, 2.93, 2.93, 2.94, 2.94, 2.94, 2.95, 3.22, 3.22, 3.27, 3.27, 3.3, 3.3]}, "bader_charge_e": -0.61, "largest_move_of_a_film_atom_Å": 0.13, "it_and_its_neighbours_Å": "In 0.00 0.00 -4.53; Nb -2.76 -0.97 -4.55; Nb 0.00 -2.93 -4.55; Nb 0.00 2.93 -4.55; Nb 2.76 0.97 -4.55; Nb -1.37 0.97 -2.12; Nb 1.37 -0.97 -2.12; Nb -1.37 0.97 -6.96; Nb 1.37 -0.97 -6.96; Nb -2.63 1.86 -4.55; Nb 2.63 -1.86 -4.55; Nb -1.34 -1.89 -2.22; Nb 1.34 1.89 -2.22; Nb -1.34 -1.89 -6.88; Nb 1.34 1.89 -6.88"}}], "run_times": ["rev-vdW-DF2 single points on a crystal at several volumes in VASP (1 atoms): 382 s on 16 vCPUs (AMD EPYC).", "RPBE single points on a crystal at several volumes in VASP (1 atoms): 25 s on 16 vCPUs (Intel Xeon).", "BEEF-vdW single points on a crystal at several volumes in VASP (1 atoms): 380 s on 16 vCPUs (AMD EPYC).", "r²SCAN+rVV10 single points on a crystal at several volumes in VASP (1 atoms): 96 s on 16 vCPUs (AMD EPYC).", "a search with the learned potential PET-MAD, 4 runs (48 atoms): 37 to 98 s each on 16 vCPUs (AMD EPYC, Intel Xeon).", "rev-vdW-DF2 relaxation of a slab in VASP, with the learned potential PET-MAD choosing the steps, 5 runs (48 atoms): 1,000 to 4,779 s each on 16 vCPUs (AMD EPYC).", "rev-vdW-DF2 single point on a slab in VASP, with Bader's charges by critic2, 4 runs (48 atoms): 775 to 1,199 s each on 16 vCPUs (AMD EPYC, Intel Xeon).", "RPBE, BEEF-vdW and r²SCAN+rVV10 single points on a slab in VASP, 4 runs (48 atoms): 3,623 to 7,777 s each on 16 vCPUs (AMD EPYC).", "rev-vdW-DF2 test for spin in VASP, 4 runs (48 atoms): 1,740 to 5,013 s each on 16 vCPUs (AMD EPYC, Intel Xeon).", "rev-vdW-DF2 relaxation of a molecule, and its single points in four functionals, in VASP, 2 runs (2 to 4 atoms): 132 to 344 s each on 16 vCPUs (AMD EPYC)."]}